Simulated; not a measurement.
{"formula": "AgHg(CO3)2", "space_group": "C2/c", "property": "effective masses", "method": {"name": "r²SCAN without spin–orbit coupling or phonons, as the bare bands' conductivity masses, averaged over each edge's carriers at 300 K", "program": "The DFT code and BoltzTraP2 26.3.1"}, "notes": ["A carrier's mass is the harmonic mean over directions.", "The distance to the next band is the least at one k-point, among the states within 0.1 eV of the edge.", "The moments are held in their order, which a real crystal may have lost at 300 K. Another order, even of nearly the same energy, can halve or double a heavy mass.", "The remaining notes are on the crystal's structure and ground state.", "r²SCAN can choose the wrong magnetic order, or give one to a crystal that really has none."], "caution": "Some of these results are doubtful; see the notes after them.", "values": {"electron_mass_mₑ": 5.6, "electron_masses_by_direction_mₑ": {"at 8° from the normal to the ab plane": 2.7, "at 8° from a": 7.6, "along b": 26}, "electron_density_of_states_mass_mₑ": 7.9, "effective_density_of_conduction_states_at_300_K_per_cm3": 5.6e+20, "distance_to_the_next_conduction_band_of_its_spin_eV": 0.0, "hole_mass_mₑ": 3.4, "hole_masses_by_direction_mₑ": {"at 9° from the normal to the bc plane": 2.3, "at 9° from c": 3.6, "along b": 5.5}, "hole_density_of_states_mass_mₑ": 6.0, "effective_density_of_valence_states_at_300_K_per_cm3": 3.7e+20, "distance_to_the_next_valence_band_of_its_spin_eV": 0.0}, "structure": {"cell": {"a": 8.351, "b": 10.104, "c": 6.012, "beta": 106.93}, "sites": [["Ag", "4e", 0, 0.116, 0.25], ["Hg", "4e", 0, 0.6235, 0.25], ["C", "8f", 0.2482, 0.1448, 0.7437], ["O", "8f", 0.1239, 0.0805, 0.6107], ["O", "8f", 0.1309, 0.4227, 0.1263], ["O", "8f", 0.2495, 0.2283, 0.2527]], "relaxed_in": "r²SCAN", "starting_structure": "a calculated one from the Alexandria database"}, "ground_state": {"method": "r²SCAN", "program": "dft", "energy_above_hull_meV_per_atom": 35, "magnetic_order": "antiferromagnetic"}, "notes_on_the_results": {"notes": ["The gap of these bands, 0.31 eV, is well under HSE06's, 1.32, so their edges may be other states than the real ones, or have other shapes.", "The magnetic cell is twice as large as the crystal's primitive cell. That folds the bands, so the next band can be the same one, brought from another wavevector.", "The remaining notes are on the crystal's structure and ground state.", "The ground state's band edges weren't searched for again with spin–orbit coupling, so its gap with that may be too wide.", "Without a U, the gap in r²SCAN of a compound with moments on an open d shell can be several times too narrow."], "on_the_method": {"known_error": "We have no test on magnets or on bands as narrow as its electrons' and holes', whose masses depend strongly on the functional, and whose real carriers often hop as small polarons."}}, "run_times": {"this_property": ["r²SCAN single point with band energies, 7 runs (40 atoms, 80 k-points, spin-polarised): from 21 s (bands at 38 k-points) to 3.4 min (bands at 258 k-points) on 16 vCPUs, summing to 15 min.", "BoltzTraP2, band interpolation and Boltzmann transport (40 atoms, 14 bands, 605 irreducible k-points): 15 s on 4 vCPUs (Intel Xeon).", "Together these used 4.0 vCPU-hours."]}}